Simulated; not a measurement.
{"formula": "Ba3WN4", "space_group": "Pmn2_1", "property": "refractive index and optical absorption", "method": {"name": "r²SCAN by independent particles, moved to HSE06's gap, without excitons, local fields, phonons or spin–orbit coupling", "program": "dft", "known_error": "In our tests on 54 crystals with direct gaps over 1.2 eV, it missed the refractive index measured below the gap by 3% on average, while Abbe numbers were about a quarter too high, and absorption near the edge was often only half the measured."}, "notes": ["If p, d or f levels of W form a band edge, spin–orbit coupling mixes them, which can brighten a weak or forbidden transition, though not one that parity forbids.", "The onsets share the error of HSE06's gap. In our tests on 150 semiconductors to which it gave 1 to 4 eV, HSE06 missed the measured gap by 0.3 eV on average, and was up to about 1 eV too narrow in ionic ones.", "Coordinates of k are in the reciprocal axes of the conventional cell.", "The remaining notes are on the crystal's structure and ground state.", "The gap in r²SCAN is typically 20 to 30% too narrow, by our tests."], "values": {"refractive_index_at_long_wavelengths": 2.29, "electronic_permittivity": 5.24, "refractive_index_at_589_nm": 2.42, "refractive_index_at_589_nm_by_polarisation": {"along a": 2.42, "along b": 2.44, "along c": 2.4}, "birefringence_at_long_wavelengths": 0.035, "birefringence_at_589_nm": 0.048, "abbe_number": null, "onset_of_direct_absorption_at_1_per_μm_eV": 3.12, "onset_above_band_gap_eV": 0.58, "onset_of_direct_absorption_at_10_per_μm_eV": 3.4, "direct_absorption_at_589_nm_per_μm": 0, "efficiency_of_an_ideal_solar_cell_0.5_μm_thick_by_direct_absorption_percent": 3.2}, "structure": {"cell": {"a": 8.183, "b": 7.237, "c": 6.039}, "sites": [["Ba", "2a", 0, 0.1345, 0], ["Ba", "4b", 0.2407, 0.325, 0.4982], ["W", "2a", 0, 0.8176, 0.4702], ["N", "2a", 0, 0.07, 0.5475], ["N", "2a", 0, 0.8111, 0.1608], ["N", "4b", 0.1936, 0.6962, 0.5581]], "relaxed_in": "r²SCAN", "starting_structure": "a calculated one from the Alexandria database"}, "ground_state": {"method": "r²SCAN", "program": "dft", "energy_above_hull_meV_per_atom": 84, "magnetic_order": "none"}, "notes_on_the_results": {"notes": ["Every transition is moved up by 0.67 eV, which makes the least direct gap 2.69 eV, as in HSE06. The band gap in HSE06 is 2.54 eV, and without phonons nothing is absorbed between the two.", "The transition across r²SCAN's least direct gap, at the zone-boundary point k = (0, 0.5, 0), is forbidden or nearly so: its Kane energy 2|p|²/m is under 0.01 eV. The first transition at that point whose mean Kane energy is 1 eV or more lies 1.96 eV higher.", "Direct absorption that is under 1 per μm, but can still matter in a thick piece, begins at the least direct gap of 2.69 eV.", "The polarisations' onsets lie close together: their spread, from where one reaches 1 per μm to where all do, is 0.06 eV.", "Up to 10 eV, the mean ε₂, smoothed by 0.1 eV, has peaks of 2.9 at 3.7 eV, 6.6 at 5.0 eV, 6.6 at 6.3 eV and 6.0 at 7.5 eV.", "The mean index rises by 0.1183 from 656 to 486 nm, for an Abbe number of 12.0, which doesn't count, since the crystal absorbs at or near those wavelengths.", "Sunlight (AM1.5G) offers 5.8 mA/cm² above the band gap of 2.54 eV, of which a film 500 nm thick on a mirror, with no reflection at its front, absorbs 1.6 by direct transitions. With only the radiative loss of a perfect absorber with that gap, a film's efficiency would be 3.2%.", "The remaining notes are on the crystal's structure and ground state.", "The crystal lies 84 meV per atom above another structure of this formula, one from the Materials Project in space group Pbca."]}, "run_times": {"this_property": ["HSE06 single point with band energies (16 atoms, 36 k-points, bands at 6 k-points): 42 s on 16 vCPUs (Intel Xeon).", "r²SCAN single point with independent-particle optics (16 atoms, 48 k-points, 24-point k-mesh for the optics, 171 bands, k·p interpolation between the k-points): 1.8 min on 4 vCPUs (Intel Xeon).", "r²SCAN single point with independent-particle optics (16 atoms, 48 k-points, 1 k-point for the optics, 67 empty bands): 55 s on 4 vCPUs (Intel Xeon).", "Together these used 22 vCPU-minutes."]}}